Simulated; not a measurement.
{"formula": "Fe4O5", "space_group": "Cmc2_1", "property": "the elastic constants, and the bulk, shear and Young's moduli", "method": {"name": "small strains, starting from the crystal as relaxed in revPBE+D3", "program": "our DFT code", "run_in": "revPBE+D3", "as_run": ["Our DFT code strained the relaxed crystal, in revPBE+D3."], "in_general": "The cell is strained slightly along each independent direction, its atoms are relaxed, and the elastic constants are read from the stresses, in the ground state's own method and magnetic order. The moduli are Hill's means for a dense polycrystal at 0 K. They say how a perfect crystal gives at first, and nothing of when it yields or breaks. Our DFT code, VASP or ABINIT gives the forces and stresses, and our own scripts fit the constants to them. Outside our DFT code they also relax the atoms, and they correct VASP's stress for its cutoff.", "caveats": ["The ground state's runs didn't search the filling of the open d or f shell, so a state of lower energy, perhaps with a gap, may have been missed."]}, "notes": ["Our DFT code strained the relaxed crystal, in revPBE+D3."], "caution": "Some of these results are doubtful; see the notes after them.", "structure": {"cell": {"a": 2.86, "b": 9.957, "c": 12.662}, "sites": [["Fe", "4a", 0, 0.0029, 0], ["Fe", "4a", 0, 0.2337, 0.3667], ["Fe", "4a", 0, 0.2491, 0.6297], ["Fe", "4a", 0, 0.4906, 0.2467], ["O", "4a", 0, 0.1263, 0.1947], ["O", "4a", 0, 0.1545, 0.7849], ["O", "4a", 0, 0.3381, 0.4957], ["O", "4a", 0, 0.3989, 0.101], ["O", "4a", 0, 0.4173, 0.8823]], "relaxed_in": "revPBE+D3", "starting_structure": "a measured one from the Crystallography Open Database"}, "values": {"bulk_modulus_in_GPa": null, "shear_modulus_in_GPa": null, "Young's_modulus_in_GPa": null}, "notes_on_the_results": {"notes": ["Stiffness: no reliable result. The energy jumps in a strained cell, as it does where the electrons end in another state, so the stresses give no reliable elastic constants.", "A linear fit to the stresses all the same gives, in GPa, C₁₁ = 248, C₁₂ = 94.4, C₁₃ = 56.6, C₂₂ = 262, C₂₃ = 98.8, C₃₃ = 185, C₄₄ = 59.0, C₅₅ = 26.9, C₆₆ = 39.3 (atoms relaxed under strains of about 2%, x along a and y in the plane of a and b). Hill's mean of those gives a bulk modulus of 130 GPa and a shear modulus of 50.5 GPa. These numbers may be far off, and don't count as results."], "on_the_method": {"caveats": ["D3's coefficients change steeply with this crystal's size, which may have given it a false cell, energy, modulus or magnetic order."]}}, "run_times": {"this_calculation": ["Our DFT code, revPBE+D3 relaxation in a fixed cell for the elastic constants, 3 runs (18 atoms, 2,000 k-points, spin-polarised): from 28 min (9 steps) to 2.4 h (25 steps) on 32 vCPUs, summing to 3.4 h.", "Our DFT code, revPBE+D3 relaxation in a fixed cell for the elastic constants, 3 runs (18 atoms, 2,000 k-points, spin-polarised): from 28 min (13 steps) to 78 min (24 steps) on 16 vCPUs (AMD EPYC), summing to 2.2 h.", "Our DFT code, revPBE+D3 relaxation in a fixed cell for the elastic constants, unconverged (18 atoms, 2,000 k-points, spin-polarised, 30 steps): 2.6 h on 32 vCPUs (Intel Xeon).", "Our DFT code, revPBE+D3 single point for the elastic constants (18 atoms, 2,000 k-points, spin-polarised): 9.6 min on 32 vCPUs (Intel Xeon).", "Our DFT code, revPBE+D3 single point for the elastic constants (18 atoms, 2,000 k-points, spin-polarised): 9.9 min on 16 vCPUs (Intel Xeon).", "Together these used 235 vCPU-hours."]}}